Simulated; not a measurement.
{"formula": "Na2Pa2Te5", "space_group": "Cmce", "property": "electric field gradients and quadrupole couplings", "method": {"name": "r²SCAN+rVV10", "program": "dft", "known_error": "In our tests on 74 crystals, none a known magnet or with a U, 83 quadrupole couplings lay typically 10% from the measured ones, but small ones can be far off, and in four salts with nearly degenerate d orbitals Fe's Mössbauer splittings were mostly 1.6 to 3 times too large."}, "notes": ["The gradients are for atoms at rest. Vzz is the tensor's principal value of largest size. A coupling is the size of eQVzz/h, for the isotope's tabulated quadrupole moment Q (Stone, IAEA, INDC(NDS)-0833, 2021). A site's number counts its element's sites in the structure's order.", "Spin–orbit coupling is left out, which can move the gradients at and beside Pa and Te. In our tests it moved some heavy elements' by next to nothing, and Bi's in Bi₂Se₃ by over half.", "The gradients are those of the magnetic state, whose order, uneven filling of the orbitals or slight distortion can give a site a gradient or an asymmetry that the structure's symmetry forbids. Where it makes a site's atoms differ, the largest is given. An NQR line leaves out the hyperfine field of that order, which would split it.", "The remaining notes are on the crystal's structure and ground state.", "Few compounds of Pa have been made, so a missing competing phase is likelier than usual.", "A partly filled 5f shell has several states in r²SCAN, and a calculation can end in one that is up to 0.1 eV per atom above the lowest, with another gap and another ranking of the magnetic orders. In our tests, r²SCAN's volumes for metals with moments on uranium, plutonium or americium ran from 6% too small to 15% too large.", "The ground state's moments on protactinium are the spins alone, without the orbital moments that spin–orbit coupling brings. The real moments on protactinium, and their order, may be quite different, and in many such metals they vanish.", "r²SCAN+rVV10 can choose the wrong magnetic order, or give one to a crystal that really has none."], "caution": "Some of these results are doubtful; see the notes after them.", "values": {"sites": {"Na": {"Vzz_1e21_V_per_m2": -0.47, "asymmetry": 0.82, "Vzz_axis": "along a (towards a neighbouring Te)", "isotope": "23Na", "quadrupole_coupling_size_MHz": 1.19, "highest_NQR_line_MHz": 0.66}, "Pa": {"Vzz_1e21_V_per_m2": null}, "Te1": {"Vzz_1e21_V_per_m2": -17.5, "asymmetry": 0.29}, "Te2": {"Vzz_1e21_V_per_m2": 8.89, "asymmetry": 0.49}}}, "structure": {"cell": {"a": 15.676, "b": 8.4, "c": 8.421}, "sites": [["Na", "8d", 0.2009, 0, 0], ["Pa", "8f", 0, 0.1453, 0.3439], ["Te", "4a", 0, 0, 0], ["Te", "16g", 0.1294, 0.1519, 0.6479]], "relaxed_in": "r²SCAN+rVV10", "starting_structure": "a calculated one from the Alexandria database"}, "ground_state": {"method": "r²SCAN+rVV10", "program": "dft", "energy_above_hull_meV_per_atom": 34, "magnetic_order": "ferromagnetic", "kind_of_order_is_decided_in_this_method": false}, "notes_on_the_results": {"notes": ["In 10²¹ V/m², Vzz comes out as −15.7 (asymmetry 0.22) at Pa. That isn't given as a value, since the f shell may be partly filled, and this calculation can't be relied on for which of its orbitals are filled.", "Where the asymmetry is near 1, Vzz's sign and axis say little.", "The remaining notes are on the crystal's structure and ground state.", "The magnetic order is undecided, since the lowest states are too close to rank with confidence.", "In r²SCAN+rVV10, a gap as narrow as this crystal's is often half the real one, or less."]}, "run_times": {"this_property": ["r²SCAN+rVV10 single point with electric field gradients, 2 runs (18 atoms, spin-polarised): 4.5 min (180 k-points) and 8.0 min (320 k-points) on 16 vCPUs (Intel Xeon)."]}}